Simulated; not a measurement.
{"formula": "RbReO2F4", "space_group": "P-42_1m", "property": "one free layer's structure and bands, and the energy to peel it off the crystal", "method": {"name": "r²SCAN+rVV10, with HSE06 for the gap that is marked so", "program": "dft", "known_error": "In our tests its exfoliation energies lay within the wide scatter of measurements for three crystals and 35% under the one measurement for a fourth, the gaps of 11 monolayers were on average a fifth narrower than tunnelling spectra give on a substrate (which itself narrows them), and the ionisation energies of three dichalcogenides were within 0.15 eV of the usual values on a substrate, so that with the narrow gaps their affinities came out 0.4 to 0.6 eV too large, while wide-gap BN's ionisation energy was 1.5 eV too small. Those tests were all without HSE06."}, "notes": ["The layer's other figures leave out spin–orbit coupling.", "The shortest contact between the crystal's layers is O–F.", "The layer was relaxed with about 14 Å of vacuum between its images, keeping its symmetry, and wasn't tested for distortions or unstable vibrations. Its cell is converged to about 0.3% by its stress, with any steps made between relaxations in fixed cells.", "The space group and the ground state are the bulk crystal's, as are the sizes of the errors in the later notes, though their warnings about the method hold for the layer too.", "The remaining notes are on the crystal's structure and ground state.", "The crystal lies 14 meV per atom above another structure of this formula, one built by analogy with a form of LiReO₂F₄, in space group Cm.", "The gap of a halide in r²SCAN+rVV10 is typically 25 to 35% too narrow, by our tests.", "With spin–orbit coupling a gap in r²SCAN+rVV10 is usually too narrow, so it needn't be nearer the real one than the gap without."], "caution": "Some of these results are doubtful; see the notes after them.", "values": {"exfoliation_energy_meV_per_Å2": 11.1, "exfoliation_energy_meV_per_atom": 23, "layer_band_gap_eV": 3.8, "layer_gap_is_direct": true, "layer_valence_top_at": "M", "layer_conduction_bottom_at": "M", "layer_band_gap_hse06_eV": 5.07, "layer_band_gap_with_spin_orbit_eV": 3.72, "layer_ionisation_energy_eV": 9.24, "layer_electron_affinity_eV": 5.44, "layer_magnetic_order": "none", "layer_thickness_between_outermost_nuclei_Å": 7.96, "layer_strain_when_freed_percent": 1.1, "layer_spacing_in_the_crystal_Å": 9.45, "shortest_contact_between_layers_Å": 2.91}, "structure": {"free_layer": {"layer_group_in_its_standard_setting": "p-42_1m", "cell": {"a": 5.769, "b": 5.769, "gamma": 90.0}, "columns": ["element", "x", "y", "height_Å"], "atoms": [["Rb", 0.0, 0.5, -1.132], ["Rb", 0.5, 0.0, 1.132], ["Re", 0.5, 0.0, -2.935], ["Re", 0.0, 0.5, 2.935], ["O", 0.3382, 0.8382, -3.982], ["O", 0.6618, 0.1618, -3.982], ["O", 0.1618, 0.3382, 3.982], ["O", 0.8382, 0.6618, 3.982], ["F", 0.2731, 0.2269, -2.64], ["F", 0.7269, 0.7731, -2.64], ["F", 0.3467, 0.8467, -1.367], ["F", 0.6533, 0.1533, -1.367], ["F", 0.1533, 0.3467, 1.367], ["F", 0.8467, 0.6533, 1.367], ["F", 0.2269, 0.7269, 2.64], ["F", 0.7731, 0.2731, 2.64]], "relaxed_in": "r²SCAN+rVV10"}, "bulk_crystal": {"cell": {"a": 5.705, "c": 9.448}, "sites": [["Rb", "2c", 0, 0.5, 0.1169], ["Re", "2c", 0, 0.5, 0.686], ["O", "4e", 0.1639, 0.6639, 0.5752], ["F", "4e", 0.1549, 0.6549, 0.8522], ["F", "4e", 0.2714, 0.7714, 0.281]], "relaxed_in": "r²SCAN+rVV10", "starting_structure": "a calculated one, made by putting other elements into a structure from the Materials Project or the Crystallography Open Database and relaxing it with the learned potential PET-OMat"}}, "ground_state": {"method": "r²SCAN+rVV10", "program": "dft", "energy_above_hull_meV_per_atom": 14, "magnetic_order": "none"}, "notes_on_the_results": {"notes": ["Where the edges lie is less sure than the gap, since other valleys may come close.", "In HSE06, by the DFT code, at the same positions and without spin–orbit coupling, the layer's gap is 5.07 eV, direct or nearly so. The crystal's gap in HSE06 is 5.09 eV.", "In the DFT code's r²SCAN+rVV10, the layer's gap is 3.72 eV with spin–orbit coupling and 3.80 eV without.", "The remaining notes are on the crystal's structure and ground state.", "The crystal's relaxation moved far from the starting structure."]}, "run_times": {"this_property": ["r²SCAN+rVV10 single point, 8 runs (16 atoms): from 15 s to 28 s (both of those: 48 k-points) on 4 vCPUs (Intel Xeon), summing to 2.6 min.", "r²SCAN+rVV10 relaxation in a fixed cell, 3 runs (16 atoms, 16 k-points, cell with vacuum): from 6 s (6 steps) to 15 s (5 steps) on 16 vCPUs, summing to 28 s.", "r²SCAN+rVV10 single point with band energies, 2 runs (16 atoms, 16 k-points, bands at 29 k-points, cell with vacuum): 7 to 8 s each on 16 vCPUs (AMD EPYC).", "r²SCAN+rVV10 single point with band energies, 2 runs (16 atoms, 16 k-points, bands at 8 k-points, cell with vacuum): 24 to 26 s each on 4 vCPUs (Intel Xeon).", "HSE06 single point (16 atoms, 16 k-points, cell with vacuum): 19 s on 32 vCPUs (Intel Xeon).", "HSE06 single point with band energies (16 atoms, 18 k-points, bands at 2 k-points): 7 s on 16 vCPUs (AMD EPYC).", "r²SCAN+rVV10+SOC single point with band energies (16 atoms, 16 k-points, bands at 10 k-points, cell with vacuum): 40 s on 16 vCPUs (Intel Xeon).", "Together these used 48 vCPU-minutes."]}}